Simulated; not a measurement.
{"formula": "SrNiGe3", "space_group": "I4mm", "property": "dilute substitutional solute", "of": {"solute": "As"}, "method": {"name": "r²SCAN supercell, relaxed in a fixed cell and corrected for its strain", "program": "dft", "known_error": "In pure non-magnetic metals, plain r²SCAN missed 22 measured heats of solution by 0.13 eV on average and up to 0.5, 32 changes of volume by 0.6 Å³ and up to 3.8, with transition metals' the worst, and 18 bindings with a vacancy by 0.07 eV and up to 0.2, and all three heats at saturation were 0.3 to 0.7 eV too high; no compound was checked."}, "notes": ["One atom of As took the place of one of Ge or Ni or Sr in a supercell of 50 atoms that repeats every 9.8 Å, and the atoms were relaxed in the fixed cell. Each of four unlike sites was calculated.", "An element's sites are numbered in the order in which the structure lists them."], "structure": {"cell": {"a": 4.364, "c": 9.976}, "sites": [["Sr", "2a", 0, 0, 0], ["Ni", "2a", 0, 0, 0.3484], ["Ge", "2a", 0, 0, 0.586], ["Ge", "4b", 0, 0.5, 0.249]], "relaxed_in": "r²SCAN", "starting_structure": "a calculated one from the Open Quantum Materials Database"}, "values": {"replaces": "Ge", "site": ["Ge", "2a", 0, 0, 0.586], "heat_of_solution_from_its_element_eV": -0.49, "chemical_potential_of_the_replaced_atom_for_that_heat_from_its_element_eV": -0.12, "heat_of_solution_at_saturation_eV": 0.52, "change_of_volume_Å3_per_solute_atom": 1.1}, "ground_state": {"method": "r²SCAN", "program": "dft", "energy_above_hull_meV_per_atom": 0, "magnetic_order": "none"}, "notes_on_the_results": {"notes": ["Its heat of solution on Ge1 is −0.49 eV, counted from black As (space group Cmce, not its usual form), so dissolving it gives off heat. That is for the growth of the host that favours the solute most, with a chemical potential, counted from the element at 0 K, of −0.12 eV for Ge, in equilibrium with solid SrNiGe₂ from the Materials Project. The heat would be −0.36 eV on Ge2, 1.22 eV on Ni and 1.88 eV on Sr, in the growth that favours each. So those differences needn't be site preferences. The As prefers the site of Ge1 to that of Ni by 1.83 eV where the host is grown poorest in Ge, the site of Ge1 to that of Ni by 1.58 eV where it is poorest in Ni, and the site of Ge1 to that of Ni by 1.65 eV where it is poorest in Sr. At saturation the heat on Ge1 is 0.52 eV, with chemical potentials, counted from the elements at 0 K, of −0.88 eV for As and 0.00 eV for Ge, in equilibrium with elemental Ge, solid NiGe from the Materials Project and solid Sr₄GeAs₄ from the Materials Project. The higher the heat at saturation, the less dissolves.", "With the As on Ge1, relaxing moves the nearest atoms: 1 Ni by 0.01 Å outwards; 4 Ge by 0.03 Å outwards. The As ends 0.03 Å off the site, and as nearest neighbours has 1 Ni at 2.35 Å and 4 Ge at 2.77 Å. By the cell's stress and the host's bulk modulus, each atom of As would swell the crystal by 1.1 Å³, or 6% of a mean atom's volume. This state has no moments, and no run started with one on the solute.", "On Ge2 the As would change the volume by +0.8 Å³, and has 2 Ni at 2.38 Å and 2 Ge at 2.74 Å. On Ni it would change the volume by +20.2 Å³, and has 5 Ge at 2.66 Å. On Sr it would change the volume by −1.2 Å³, ends 1.20 Å off the site, and has 2 Ni at 2.51 Å and 3 Ge at 2.57 to 2.78 Å.", "No site between the atoms was calculated. Each cell was relaxed again after the As had been pushed 0.3 Å off its place, so that no symmetry could hold it. That gained no more than 0.02 eV. A lower form may still have been missed. Zero-point motion and the entropy of vibrations are left out."]}, "run_times": {"this_property": ["Choice of a supercell: 3 s on 16 vCPUs (AMD EPYC).", "r²SCAN single point, 11 runs: from 16 s (5 atoms, 1,500 k-points) to 8.4 min (50 atoms, 150 k-points) on 16 vCPUs (AMD EPYC), summing to 28 min.", "r²SCAN relaxation in a fixed cell, 12 runs (50 atoms, 18 k-points): from 52 s (4 steps) to 98 s (12 steps) on 16 vCPUs (AMD EPYC), summing to 13 min.", "Together these used 11 vCPU-hours.", "Its runs, timed or not, include those on the perfect crystal, but not any shared ones behind its elements' energies and its competing phases."]}}